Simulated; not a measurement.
{"subject": "Segregation of O to the coincidence interface of Ir(111) with two sheets of graphene", "series": ["Guests at the coincidence interface of Ir(111) with two sheets of graphene, in which the guest changes", "O at the interfaces of Ir (fcc), in which the other material or the faces that meet changes"], "method": "Plane-wave PAW r²SCAN+rVV10, at a cutoff of 570 eV, with no spin–orbit coupling, zero-point energy or entropy. The periodic cell has 142 sites and one guest for every 0.83 nm² of the interface, 9.8 Å from its images. Its size is fixed, and its second interface, whose atoms are held, is 14.4 Å away across the Ir. The learned potential PET-MAD proposed forms at the interface from 58 starts. r²SCAN+rVV10 relaxed 10 of those forms, mostly the likeliest to be lowest. The perfect crystal, in a cell of 108 sites, was searched likewise. The starts had the guest both on sites and in holes, and an atom that it replaces goes to the perfect crystal. A guest beside a vacancy wasn't tried, and a large one may lie lower there. Nor was it tried on the sites of the C or inside that, where it may lie lower. Relaxations ran to 0.015 eV/Å, looser than the program's default, on 6 k-points with a Gaussian smearing of 0.25 eV. Each energy is a single point on 36 k-points, at a smearing of 0.15 eV, with a search for lower electronic states, extrapolated to no smearing. In those the program solves a few k-points and interpolates to the rest, which isn't its default, and the search's trials take a coarser mesh. The other cells' meshes are about as dense. The other methods are such single points on r²SCAN+rVV10's lowest structures, scaled to their own volume of Ir: rev-vdW-DF2 (510 eV, lengths × 1.0068) and RPBE+D4 (510 eV, lengths × 0.9969). Neighbours are an element's atoms up to 1.25 times as far as its nearest. A segregation energy is a form's energy less that of the guest's lowest form in the perfect crystal, so a negative one means that the interface binds it. Whether the guest would dissolve or precipitate isn't tested.", "known_errors": "In our tests on 6 cases at interfaces, twice the area moved the lowest segregation energy by 0.04 eV on average (8% of the mean size, and at most 0.11 eV), and the change in the work of separation by 0.07 eV on average (8% of the mean size, and at most 0.18 eV). Harder searches on other potentials found a form over 0.05 eV lower, in the bulk or at the interface, in none of 20 random cases, and on the faces in 4 of 20. None of those tests had a compound wire or SiO2. ", "lab_check": "Too few measurements could be compared to pass or fail our segregation energies at interfaces. Against the only one, a loosely measured enthalpy at Al's interface with Al₂O₃, r²SCAN bound the guest too weakly, by 57% of the measured size.", "clean_interface": {"method": "r²SCAN+rVV10", "surface_cells_of_wire_and_partner": [13, 16], "angle_between_their_shortest_lattice_vectors_deg": 13.9, "wire_strain_percent": 0, "partner_principal_strains_percent": [-0.5, -0.5], "wire_thickness_A": 14.4, "partner_thickness_A": 6.8, "wire_atoms_in_a_full_layer": 13, "wire_atoms_added_at_the_interface": 0, "wires_outer_layers": [{"atoms": 13, "spacing_from_the_partners_first_layer_A": 3.46}], "pairs_across_the_interface": {"Ir-C": {"shortest_A": 3.44}}, "work_of_separation_J_m2": 0.58, "work_of_parting_one_layer_within_the_wire_J_m2": 6.01, "found_by": "learned potentials' searches over translations and the number of the wire's atoms, with the lowest forms relaxed in r²SCAN+rVV10. The orientation and termination were chosen, and the interface was kept sharp."}, "in_the_perfect_crystal": [{"form": "in place of Ir", "r²SCAN+rVV10": {"site_without_the_guest": {"neighbours": "12 Ir at a mean 2.71 Å", "Voronoi_volume_A3": 14.1}, "guest_off_that_site_A": 1.16, "guest_to_neighbours_A": {"Ir": [1.98, 1.98, 1.98]}, "guest_Voronoi_volume_A3": 13.4, "largest_move_of_the_host_A": 0.13, "guest_Bader_charge_e": -0.84}}, {"form": "interstitial", "r²SCAN+rVV10": {"nearest_site_of_the_clean_cell_A": 1.66, "guest_to_neighbours_A": {"Ir": [1.93, 1.93, 1.93, 1.94]}, "guest_Voronoi_volume_A3": 10.6, "largest_move_of_the_host_A": 0.28, "guest_Bader_charge_e": -0.95, "above_the_lowest_eV": 0.25}}], "at_the_interface": [{"form": "interstitial, 0.5 Å from the plane", "such_places_per_nm2": 1.21, "r²SCAN+rVV10": {"nearest_site_of_the_clean_cell_A": 1.98, "guest_to_neighbours_A": {"Ir": [2.01, 2.01, 2.01], "C": [2.46, 2.78, 2.8, 2.81]}, "guest_Voronoi_volume_A3": 13.7, "largest_move_of_the_host_A": 0.17, "guest_Bader_charge_e": -0.86, "segregation_energy_eV": -3.7}}, {"form": "interstitial, 0.5 Å from the plane", "such_places_per_nm2": 3.63, "r²SCAN+rVV10": {"nearest_site_of_the_clean_cell_A": 1.97, "guest_to_neighbours_A": {"Ir": [2.01, 2.01, 2.02], "C": [2.53, 2.65, 2.78, 3.0, 3.12, 3.12]}, "guest_Voronoi_volume_A3": 13.6, "largest_move_of_the_host_A": 0.18, "guest_Bader_charge_e": -0.86, "segregation_energy_eV": -3.68}}, {"form": "interstitial, 0.5 Å from the plane", "such_places_per_nm2": 3.63, "r²SCAN+rVV10": {"nearest_site_of_the_clean_cell_A": 1.97, "guest_to_neighbours_A": {"Ir": [2.01, 2.01, 2.02], "C": [2.65, 2.67, 2.77, 2.82, 2.93, 2.94]}, "guest_Voronoi_volume_A3": 13.5, "largest_move_of_the_host_A": 0.18, "guest_Bader_charge_e": -0.86, "segregation_energy_eV": -3.67}}, {"form": "interstitial, 0.5 Å from the plane", "such_places_per_nm2": 3.63, "r²SCAN+rVV10": {"nearest_site_of_the_clean_cell_A": 1.97, "guest_to_neighbours_A": {"Ir": [2.01, 2.01, 2.01], "C": [2.51, 2.61, 2.87, 3.02, 3.06]}, "guest_Voronoi_volume_A3": 13.7, "largest_move_of_the_host_A": 0.23, "guest_Bader_charge_e": -0.86, "segregation_energy_eV": -3.66}}, {"form": "interstitial, 0.5 Å from the plane", "such_places_per_nm2": 3.63, "r²SCAN+rVV10": {"nearest_site_of_the_clean_cell_A": 1.96, "guest_to_neighbours_A": {"Ir": [2.01, 2.01, 2.02], "C": [2.51, 2.66, 2.78, 3.06, 3.07]}, "guest_Voronoi_volume_A3": 13.7, "largest_move_of_the_host_A": 0.24, "guest_Bader_charge_e": -0.87, "segregation_energy_eV": -3.62}}, {"form": "interstitial, 0.5 Å from the plane", "such_places_per_nm2": 3.63, "r²SCAN+rVV10": {"nearest_site_of_the_clean_cell_A": 1.96, "guest_to_neighbours_A": {"Ir": [2.01, 2.01, 2.01], "C": [2.48, 2.69, 2.85, 2.91]}, "guest_Voronoi_volume_A3": 13.7, "largest_move_of_the_host_A": 0.2, "guest_Bader_charge_e": -0.85, "segregation_energy_eV": -3.49}}], "lowest_form": {"segregation_energy_eV": {"r²SCAN+rVV10": -3.7, "rev-vdW-DF2": -3.57, "RPBE+D4": -4.34}, "agreement": "The methods agree on the sign. In r²SCAN+rVV10, rev-vdW-DF2 and RPBE+D4 the interface binds the guest. They span 0.77 eV, or 18% of the largest."}, "cohesion": {"method": "The cell is parted between its two materials by 13 Å of vacuum, with a dipole correction, and relaxed. The change in the work of separation is the guest's energy on the faces less that in its lowest form at the interface (Rice and Wang's measure), so a positive one strengthens it and a negative one embrittles it. This is ideal brittle parting, with no plasticity, and it matters only as far as the guest gathers there. r²SCAN+rVV10 relaxed 3 of the potential's forms on the faces. The two materials stay joined at the cell's second interface.", "lab_check": "This sort missed its lab check, of the sign of a guest's effect on adhesion. With the guest in the lowest form that counted on either face, r²SCAN (in some cases r²SCAN+rVV10) had the right sign in 12 of 13 cases where it lowers a measured adhesion, and in 6 of 11 where it raises one (3 of 11 before we found values on oxides' faces unsound, and stopped counting them). With the guest kept on the wire's face those were 9 of 13 and 9 of 11. Most of the measurements are loose, and a bare face can be far more reactive than a real one.", "with_the_guest_on_the_face_of_the_wire": {"form": "added, 1.3 Å beyond the outermost plane of the face of Ir", "r²SCAN+rVV10": {"guest_to_neighbours_A": {"Ir": [2.04, 2.04, 2.04]}, "largest_move_of_the_host_A": 0.11, "guest_Bader_charge_e": -0.81, "change_in_work_function_eV": 0.08, "segregation_energy_eV": -3.94}, "change_in_work_of_separation_eV_per_guest": {"r²SCAN+rVV10": -0.25, "rev-vdW-DF2": -0.22, "RPBE+D4": -0.33}, "at_this_coverage": {"r²SCAN+rVV10": {"J_m2": -0.05, "percent_of_the_clean_work": -8.3}}, "agreement": "The methods agree on the sign. In r²SCAN+rVV10, rev-vdW-DF2 and RPBE+D4 it lowers the work of separation of the interface. They span 0.11 eV, or 33% of the largest."}, "with_the_guest_on_the_face_of_the_other_material": {"form": "added, 1.6 Å beyond the outermost plane of the face of C", "r²SCAN+rVV10": {"guest_to_neighbours_A": {"C": [1.45, 1.45]}, "largest_move_of_the_host_A": 0.42, "guest_Bader_charge_e": -0.86, "change_in_work_function_eV": 0.4, "segregation_energy_eV": -0.82}, "change_in_work_of_separation_eV_per_guest": {"r²SCAN+rVV10": 2.88, "rev-vdW-DF2": 2.71, "RPBE+D4": 2.69}, "at_this_coverage": {"r²SCAN+rVV10": {"J_m2": 0.56, "percent_of_the_clean_work": 96.2}}, "agreement": "The methods agree on the sign. In r²SCAN+rVV10, rev-vdW-DF2 and RPBE+D4 it raises the work of this parting, which isn't the easiest. They span 0.19 eV, or 7% of the largest."}}, "structure": {"about": "The lowest form at the interface, relaxed in r²SCAN+rVV10, in Å, from the guest outwards. The interface is normal to z.", "cell": [[9.488, 2.348, 0.0], [-6.777, 7.043, 0.0], [0.0, 0.0, 21.22]], "atoms": "O 0.00 0.00 0.00; Ir 1.42 0.83 -1.16; Ir -1.43 0.81 -1.16; Ir 0.01 -1.64 -1.16; C 0.03 0.02 2.46; C -0.98 -0.96 2.42; C -0.31 1.39 2.41; C 1.39 -0.37 2.41; C -2.34 -0.56 2.35; C -0.64 -2.32 2.35; C -1.66 1.78 2.35; C 1.73 -1.74 2.34; Ir 0.00 3.18 -1.22; Ir -2.76 -1.59 -1.22; Ir 2.76 -1.59 -1.22; C 0.71 2.37 2.34; C 2.40 0.61 2.35; C -2.68 0.81 2.32; C 0.71 -2.71 2.32; C 2.07 1.98 2.32; Ir 0.00 1.56 -3.39; Ir 1.35 -0.78 -3.39; Ir -1.35 -0.78 -3.39; Ir -2.71 3.12 -1.22; Ir 4.05 0.79 -1.22; Ir -1.34 -3.91 -1.22; Ir 2.71 3.12 -1.22; Ir -4.06 0.79 -1.22; Ir 1.35 -3.91 -1.22; C -3.35 -1.54 2.29; C -1.66 -3.30 2.29; C -2.00 3.15 2.29; C 3.08 -2.13 2.28; C 0.37 3.74 2.29; C 3.76 0.22 2.29; Ir -2.70 1.56 -3.38; Ir 2.70 1.56 -3.38; Ir 0.00 -3.12 -3.38; C -3.02 -2.91 2.28; C -4.03 1.20 2.26; C 1.05 -4.08 2.26; C 4.10 -1.15 2.28; Ir -1.36 3.91 -3.39; Ir -2.71 -3.13 -3.39; Ir 1.36 3.91 -3.39; Ir 4.07 -0.78 -3.39; Ir -4.07 -0.78 -3.39; Ir 2.71 -3.13 -3.39; C -4.71 -1.15 2.27; C -1.32 -4.67 2.27; C 3.42 -3.50 2.27; C -5.05 0.22 2.26; C -4.37 2.57 2.26; Ir 0.00 0.00 -5.59; C 0.00 0.00 5.61; Ir 5.42 -1.57 -1.21; C -1.36 0.39 5.60; C 1.02 0.98 5.60; C 0.34 -1.37 5.60; C 0.68 2.35 5.59; C -2.37 -0.59 5.59; C -1.70 1.76 5.59; C 1.69 -1.76 5.59; C -0.68 -2.35 5.59; C 2.37 0.59 5.59; C 5.46 -1.54 2.26; Ir 1.36 2.34 -5.58; Ir -2.71 0.00 -5.58; Ir 1.35 -2.35 -5.58; Ir -1.36 2.35 -5.58; Ir 2.71 0.00 -5.58; Ir -1.35 -2.35 -5.58; C -0.68 2.74 5.60; C -2.03 -1.96 5.60; C 2.71 -0.78 5.60; Ir -5.42 1.56 -3.40; C -3.73 -0.19 5.57; C 1.70 3.32 5.57; C -3.05 2.15 5.57; C 3.39 1.56 5.57; C 2.03 -3.13 5.57; C -0.34 -3.72 5.57; C -6.41 0.61 2.26; C 5.79 -2.91 2.28; C -4.07 1.17 5.55; C -1.02 4.11 5.59; C -3.05 -2.94 5.59; C 4.07 -1.17 5.59; Ir 4.07 -2.35 -5.58; Ir -4.08 2.35 -5.60; C -6.74 1.98 2.26; C -4.74 -1.17 5.57; C -3.39 3.52 5.57; C 5.08 -0.20 5.59; C 4.41 -2.54 5.59; Ir 5.42 0.00 -5.58; Ir -5.41 0.00 -5.60; C -5.42 1.56 5.55; Ir -1.35 0.78 -7.81; Ir 1.35 0.78 -7.81; Ir 0.00 -1.56 -7.81; Ir -2.71 -1.56 -7.81; Ir 0.00 3.13 -7.81; Ir 2.71 -1.56 -7.81; C -6.44 0.59 5.55; C -5.76 2.93 5.55; Ir -2.71 3.13 -7.81; Ir -1.36 -3.91 -7.81; Ir 4.07 0.78 -7.81; Ir -4.06 0.78 -7.81; Ir 2.71 3.13 -7.81; Ir 1.36 -3.91 -7.81; C 6.78 -1.96 5.59; Ir 0.00 0.00 9.04; Ir 6.78 -2.35 -5.58; Ir -6.78 2.33 -5.60; Ir -1.36 2.34 9.04; Ir -1.35 -2.35 9.04; Ir 2.71 0.00 9.04; Ir 1.35 2.35 9.05; Ir -2.71 0.00 9.05; Ir 1.36 -2.35 9.05; Ir 5.42 -1.57 -7.81; Ir -1.36 -0.78 -10.01; Ir 1.36 -0.78 -10.01; Ir 0.00 1.57 -10.01; C -8.13 2.35 5.57; Ir 4.07 -2.35 9.04; Ir -4.07 2.34 9.05; Ir 0.00 -3.13 -10.00; Ir -2.71 1.56 -10.00; Ir 2.71 1.57 -10.00; Ir 5.42 0.00 9.04; Ir -5.42 0.00 9.05; Ir -2.71 -3.13 -10.01; Ir -1.36 3.91 -10.01; Ir 4.07 -0.78 -10.01; Ir 2.71 -3.13 -10.01; Ir -4.07 -0.78 -10.01; Ir 1.35 3.91 -10.01; Ir -5.42 1.57 -10.01; Ir 6.78 -2.35 9.04; Ir -6.78 2.35 9.05"}, "run_times": ["r²SCAN+rVV10 stresses of the perfect crystal, for its lattice, in the DFT code (1 atoms): 8 s on 16 vCPUs (AMD EPYC).", "relaxations with the learned potential PET-MAD, which propose the guest's sites, 3 runs (108 to 142 atoms): 75 to 321 s each on 16 vCPUs (AMD EPYC, Intel Xeon).", "r²SCAN+rVV10 relaxation, 15 runs (108 to 143 atoms): 330 to 1,156 s each on 8 vCPUs (AMD EPYC, Intel Xeon).", "r²SCAN+rVV10 single point, with a search for lower electronic states, in the DFT code, 4 runs (108 to 142 atoms): 497 to 1,037 s each on 16 vCPUs (AMD EPYC, Intel Xeon).", "rev-vdW-DF2 stresses of the perfect crystal, for its lattice, in the DFT code (1 atoms): 9 s on 16 vCPUs (AMD EPYC).", "rev-vdW-DF2 single point, with a search for lower electronic states, in the DFT code, 2 runs (108 atoms): 202 to 221 s each on 16 vCPUs (AMD EPYC).", "RPBE+D4 stresses of the perfect crystal, for its lattice, in the DFT code (1 atoms): 8 s on 16 vCPUs (AMD EPYC).", "RPBE+D4 single point, with a search for lower electronic states, in the DFT code, 2 runs (108 atoms): 179 to 192 s each on 16 vCPUs (AMD EPYC).", "r²SCAN+rVV10 single point, with a search for lower electronic states, in the DFT code, 9 runs (142 to 143 atoms): 43 to 64 s each on one H200.", "rev-vdW-DF2 single point, with a search for lower electronic states, in the DFT code, 5 runs (142 to 143 atoms): 26 to 35 s each on one H200.", "RPBE+D4 single point, with a search for lower electronic states, in the DFT code, 5 runs (142 to 143 atoms): 26 to 31 s each on one H200.", "r²SCAN+rVV10 relaxation, 2 runs (142 atoms): 17 to 42 s each on one H200.", "r²SCAN+rVV10 relaxation, 3 runs (143 atoms): 990 to 1,496 s each on 16 vCPUs (Intel Xeon)."]}